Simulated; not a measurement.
{"formula": "C2H8ClN5O", "space_group": "P-1", "property": "refractive index and optical absorption", "method": {"name": "r²SCAN+rVV10 by independent particles, moved to HSE06's gap, without excitons, local fields, phonons or spin–orbit coupling", "program": "dft", "known_error": "In our tests on three crystals of molecules or rare-gas atoms the refractive index was 6 to 9% too high, partly because their relaxed cells are denser than the measured ones."}, "notes": ["Local fields, which are strong in a molecule or a molecular ion, would lower the index most along its bonds, and can halve the birefringence, though they hardly changed a carbonate's.", "The onsets rest on HSE06's gap, which is too narrow in such crystals, and leave out excitons, which lower a real edge and so take back much of that error, or reverse it. In our two tests, that gap lay 0.3 and 0.4 eV above the measured edge of absorption.", "Coordinates of k are in the reciprocal axes of the conventional cell.", "The remaining notes are on the crystal's structure and ground state.", "In a crystal of molecules, the gap in r²SCAN+rVV10 was typically 35 to 45% narrower than by G₀W₀ in our tests."], "values": {"refractive_index_at_long_wavelengths": 1.66, "electronic_permittivity": 2.76, "refractive_index_at_589_nm": 1.68, "refractive_index_at_589_nm_by_polarisation": {"at 9° from b": 1.54, "at 39° from c": 1.74, "at 26° from a": 1.76}, "birefringence_at_long_wavelengths": 0.211, "birefringence_at_589_nm": 0.225, "abbe_number": 45, "onset_of_direct_absorption_at_1_per_μm_eV": 5.85, "onset_above_band_gap_eV": 0.1, "onset_of_direct_absorption_at_10_per_μm_eV": 5.86, "direct_absorption_at_589_nm_per_μm": 0, "efficiency_of_an_ideal_solar_cell_0.5_μm_thick_by_direct_absorption_percent": 0.0}, "structure": {"cell": {"a": 6.109, "b": 6.054, "c": 8.733, "alpha": 82.52, "beta": 78.98, "gamma": 82.27}, "sites": [["C", "2i", 0.1267, 0.2143, 0.2111], ["C", "2i", 0.4224, 0.2471, 0.0249], ["H", "2i", 0.0257, 0.1964, 0.3272], ["H", "2i", 0.0432, 0.269, 0.6407], ["H", "2i", 0.2205, 0.2691, 0.8451], ["H", "2i", 0.247, 0.4034, 0.5989], ["H", "2i", 0.2433, 0.7545, 0.982], ["H", "2i", 0.332, 0.7264, 0.167], ["H", "2i", 0.4575, 0.3286, 0.3579], ["H", "2i", 0.5177, 0.0529, 0.3451], ["O", "2i", 0.1937, 0.2712, 0.6641], ["N", "2i", 0.0519, 0.2356, 0.0799], ["N", "2i", 0.2374, 0.2561, 0.9637], ["N", "2i", 0.3554, 0.2201, 0.1831], ["N", "2i", 0.3685, 0.74, 0.047], ["N", "2i", 0.5092, 0.208, 0.2834], ["Cl", "2i", 0.2751, 0.7056, 0.419]], "relaxed_in": "r²SCAN+rVV10", "starting_structure": "a measured one from the Crystallography Open Database"}, "ground_state": {"method": "r²SCAN+rVV10", "program": "dft", "energy_above_hull_meV_per_atom": 189, "magnetic_order": "none"}, "notes_on_the_results": {"notes": ["Every transition is moved up by 1.06 eV, which makes the least direct gap 5.85 eV, as in HSE06. The band gap in HSE06 is 5.76 eV, and without phonons nothing is absorbed between the two.", "The transition across r²SCAN+rVV10's least direct gap, at a point near k = (0.3, 0.15, −0.01), is weak: its Kane energy 2|p|²/m is 0.78 eV, as a mean over polarisations. The first transition at that point whose mean Kane energy is 1 eV or more lies 0.82 eV higher. But absorption is strong just above that gap, so the transition across the least direct gap doesn't describe the edge.", "Some polarisation reaches 1 per μm at 5.85 eV, and at 6.53 eV all of them do, a spread of 0.68 eV. The first polarisation lies at 28° from c and the last at 6° from b, 83° apart.", "Up to 13 eV, the mean ε₂, smoothed by 0.1 eV, has 6 peaks, of which the lowest in energy and the most prominent are 1.1 at 6.0 eV, 3.1 at 6.7 eV, 1.7 at 7.4 eV and 2.8 at 9.3 eV.", "The remaining notes are on the crystal's structure and ground state.", "Its volume ends 5% smaller than in the measured structure from which it began. The calculation leaves out thermal and zero-point expansion."]}, "run_times": {"this_property": ["HSE06 single point with band energies (34 atoms, 18 k-points, bands at 9 k-points): 18 s on 16 vCPUs (AMD EPYC).", "r²SCAN+rVV10 single point with independent-particle optics (34 atoms, 64 k-points, 133 bands, k·p interpolation between the k-points): 28 s on 16 vCPUs (AMD EPYC).", "r²SCAN+rVV10 single point with independent-particle optics (34 atoms, 64 k-points, 1 k-point for the optics, 54 empty bands): 18 s on 16 vCPUs (AMD EPYC).", "Together these used 17 vCPU-minutes."]}}